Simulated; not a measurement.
{"formula": "Ba2GaSn3", "space_group": "Pmm2", "property": "orbital make-up of the electronic states", "method": {"name": "r²SCAN, with Löwdin's projections of the states", "program": "our DFT code", "known_error": "In our tests on 61 crystals, our DFT code and VASP agreed within 0.05 eV on a centre and 1 point on a share nine times in ten, but another choice of orbitals often changes a share by 10 to 60% of itself, and typically moves a centre by 0.1 eV, or by 0.3 for an early metal's d and 0.7 for a metal's p."}, "notes": ["Our DFT code projects the states on free atoms' orbitals, made orthogonal by Löwdin's method, and our own script averages over energy, so counts and shares are approximate.", "A shell's centre is the mean energy of the middle 80% of its filled states, over all its element's atoms, and its marks are the means around their 10% and 90% points. Its count includes its share of the bonds, so a formally empty shell has one too.", "Energies are from the Fermi level, and states are counted down to −17 eV. A shell may have gaps between its marks, so its centre is a mean and needn't be a level. Weight in a distant band can pull a mark far out, and the centre too.", "Densities of states are of both spins, and are converged to about 5%, except beside narrow peaks and in dips. Those at the Fermi level are averaged over about 0.1 eV, so beside a steep edge they take in its tail.", "The rest of the states lies in shells that aren't named, such as most elements' outer s, or in no orbital, as between the atoms. Most metals' empty p shells aren't projected on, so their neighbours' counts and shares take in part of that weight.", "The empty d shell of Ba is projected on for the shares, and not for the counts.", "The d shell of Ba is wide enough to take in part of the neighbours' states, so its weight at the Fermi level can be too high.", "These states are calculated without spin–orbit coupling, which would split Ba 5p and Sn 5p."], "caution": "The crystal's structure or ground state is in some doubt; see the notes after the results.", "structure": {"cell": {"a": 4.671, "b": 5.071, "c": 8.639}, "sites": [["Ba", "1a", 0, 0, 0], ["Ba", "1c", 0.5, 0, 0.4961], ["Ga", "1b", 0, 0.5, 0.6648], ["Sn", "1b", 0, 0.5, 0.3526], ["Sn", "1d", 0.5, 0.5, 0.1593], ["Sn", "1d", 0.5, 0.5, 0.8157]], "relaxed_in": "r²SCAN", "starting_structure": "a calculated one from the Alexandria database"}, "values": {"filled_shells": {"Ba 5p": {"electrons_per_atom": 6.0, "centre_eV": -13.98, "lower_mark_eV": -14.1, "upper_mark_eV": -13.7}, "Ga 4s": {"electrons_per_atom": 1.3, "centre_eV": -6.63, "lower_mark_eV": -9.1, "upper_mark_eV": -2.6}, "Ga 4p": {"electrons_per_atom": 2.5, "centre_eV": -2.75, "lower_mark_eV": -8.1, "upper_mark_eV": -0.4}, "Sn 5s": {"electrons_per_atom": 1.5, "centre_eV": -7.53, "lower_mark_eV": -9.4, "upper_mark_eV": -3.1}, "Sn 5p": {"electrons_per_atom": 3.2, "centre_eV": -2.49, "lower_mark_eV": -6.9, "upper_mark_eV": -0.6}}, "states_at_the_fermi_level_per_eV_per_atom": 0.56, "mean_states_per_eV_per_atom_in_ranges_from_the_fermi_level": {"−1.5 to 0 eV": 0.52, "−0.3 to 0 eV": 0.65, "0 to 0.3 eV": 0.49, "0 to 1.5 eV": 0.51}, "shares_at_the_fermi_level_percent": {"Sn 5p": 36, "Ba 5d": 32, "Ga 4p": 12, "Sn 5s": 12, "Ga 4s": 4, "the rest": 4}, "states_at_the_fermi_level_per_eV_per_atom_of_its_element": {"Ba 5d": 0.53, "Ga 4s": 0.12, "Ga 4p": 0.41, "Sn 5s": 0.13, "Sn 5p": 0.4}}, "ground_state": {"method": "r²SCAN", "program": "our DFT code", "energy_above_hull_meV_per_atom": 81, "magnetic_order": "none"}, "notes_on_the_results": {"notes": ["Within 1.5 eV of the Fermi level the density of states, per eV and atom and averaged over about 0.1 eV, is highest (0.81) at the lower end of that range. Within 1.5 eV of the Fermi level it is lowest (0.34) at −1.00 eV.", "The remaining notes are on the crystal's structure and ground state.", "Another structure of this formula, one from Alexandria in space group Cm, lies 62 meV per atom below the crystal."]}, "run_times": {"this_property": ["Our DFT code, r²SCAN single point with density of states, 2 runs (6 atoms, 224 k-points, 1,456-point k-mesh for the density of states): 43 to 55 s each on 16 vCPUs (Intel Xeon).", "Of these, the runs added for the analysis of the shells (methods run: r²SCAN) used 11 vCPU-minutes.", "Of these, the runs added for the analysis of the Fermi level (methods run: r²SCAN) used 15 vCPU-minutes.", "A calculation may also rest on runs that weren't added for it."]}}